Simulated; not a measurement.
{"formula": "VFe", "space_group": "Pm-3m", "property": "magnetic ground state among collinear orders", "method": {"name": "r²SCAN", "program": "dft", "known_error": "On metals of V to Ni other than oxides and halides in our tests, it told rightly whether a magnet has a net moment or is an antiferromagnet in 82 of 96, made strong magnets' net moments 14% too large on average, and gave moments to 13 of 22 that have no magnetic order. Its competing phases and elements may have used any of our builds. Put on one zero, their energies agreed within 0.13 meV per atom in nine of ten, but about one magnetic run in fifty ended in another state."}, "notes": ["The moments are spins alone, and a site's is that within a sphere whose radius is about 0.4 of its atom's shortest bond.", "The polarisation is averaged over about 0.1 eV.", "Moments that are too large can reverse the polarisation's sign, as they do in iron.", "r²SCAN puts the magnetic metals Cr, Fe and Co too low in energy beside many of their compounds, so one that has been made can seem unstable, most of all where that element is among its competing phases.", "In our tests r²SCAN made most magnetic metals' net moments too large, a few by over half. A weak moment can be several times too large, and even a large one may not be real."], "caution": "Some of these results are doubtful; see the notes after them.", "structure": {"cell": {"a": 2.936}, "sites": [["V", "1a", 0, 0, 0], ["Fe", "1b", 0.5, 0.5, 0.5]], "relaxed_in": "r²SCAN", "starting_structure": "a guess, made by putting other elements into a known structure and scaling its cell"}, "values": {"magnetic_order": "ferrimagnetic", "kind_of_order_is_decided_in_this_method": true, "net_moment_μB_per_formula_unit": 0.79, "magnetisation_T": 0.36, "site_moments_μB": {"V": -1.32, "Fe": 2.46}, "spin_polarisation_at_fermi_level_percent": 28, "list_of_orders": [{"order": "the ground state's order (spins opposed in all of the Fe–V pairs at 2.54 Å, none of the Fe–Fe pairs at 2.94 Å and none at 4.15 Å)", "energy_meV_per_magnetic_atom": 0}, {"order": "spins opposed in 3/4 of the Fe–V pairs at 2.54 Å, 1/3 of the Fe–Fe pairs at 2.94 Å and half at 4.15 Å (0.7 μB on V)", "energy_meV_per_magnetic_atom": 93}, {"order": "spins opposed in 1/3 of the Fe–Fe pairs at 2.94 Å and 2/3 at 4.15 Å (no moment on V and 1.8 μB on Fe)", "energy_meV_per_magnetic_atom": 97}]}, "measured": ["The measured net moment is about 0.82 μB per formula unit (quoted by Chandross and Shoemaker, Journal of the Physical Society of Japan, 1962).", "A measured moment includes the orbital part, which a calculation without spin–orbit coupling leaves out.", "Measured: net moment 0.41 μB/atom (roughly).", "Measured: ordered moment 0.91 μB (for Fe, ordered alloy, average Fe moment).", "Measured: ordered moment 1.14 μB (CsCl type, ordered, for Fe, approximate, derived from sublattice moments of 80% ordered sample).", "Measured: ordered moment 0.9 μB (for Fe, ordered alloy, sublattice average, slight atomic disorder, neutron diffraction).", "Measured: saturation moment per atom 0.49 μB (CuZn type, 0 K, ordered state).", "Measured: saturation moment per atom 0.41 μB (saturation magnetisation)."], "ground_state": {"method": "r²SCAN", "program": "dft", "energy_above_hull_meV_per_atom": 55}, "notes_on_the_results": {"notes": ["By their coarse meshes of k-points, the list's energies can be several meV off.", "The crystal's relaxation began in space group Pmma with 4 atoms in the primitive cell, and ended within 0.03 Å of the higher symmetry of space group Pm-3m.", "Learned potentials relaxed some other structures of this formula and put them higher, and DFT didn't calculate them, so one may still be lower.", "Spins are opposed in all of the Fe–V pairs at 2.54 Å and in none of the Fe–Fe pairs at 2.94 Å.", "This is the lowest state found from 19 collinear starts. The list's distances and energies, per V or Fe atom, are from rougher runs with fewer k-points, on the structure relaxed from parallel spins. Some spins of a parallel start turned over by themselves, so there is no relaxed parallel state to compare with. The list leaves out further states, from +112 up."]}}